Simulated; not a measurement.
{"formula": "Mn2Pd8Sn", "space_group": "C2/m", "property": "altermagnetism and spin splitting", "method": {"name": "r²SCAN", "program": "dft", "known_error": "Its classing of a given order agreed with a second analysis for all 137 antiferromagnets in our tests, so it is as sure as the calculated order and structure."}, "notes": ["In the calculated order, spins are opposed in all of the Mn–Mn pairs at 2.93 Å and in none at 4.03 Å. The real crystal's pattern can be another.", "The values leave out spin–orbit coupling.", "The remaining notes are on the crystal's structure and ground state.", "r²SCAN can give a metal moments that are too large, or that the real one lacks, and can choose the wrong order."], "values": {"is_altermagnet": false, "largest_spin_moment_within_a_sphere_μB": 4.16}, "structure": {"cell": {"a": 14.046, "b": 4.032, "c": 6.168, "beta": 105.43}, "sites": [["Mn", "4i", 0.2764, 0, 0.3535], ["Pd", "4i", 0.0967, 0, 0.4616], ["Pd", "4i", 0.1808, 0, 0.9164], ["Pd", "4i", 0.3544, 0, 0.8008], ["Pd", "4i", 0.4564, 0, 0.2714], ["Sn", "2a", 0, 0, 0]], "relaxed_in": "r²SCAN", "starting_structure": "a calculated one from the Alexandria database"}, "ground_state": {"method": "r²SCAN", "program": "dft", "energy_above_hull_meV_per_atom": 19, "magnetic_order": "antiferromagnetic"}, "notes_on_the_results": {"notes": ["It isn't an altermagnet, since an inversion takes one spin's atoms to the other's, which makes the two spins' bands the same at every k-point. None of the orders that were searched is one."]}}